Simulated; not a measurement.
{"material": "amorphous Y₁O₁.₂₉N₀.₁₄ on monolayer WS₂", "family": "amorphous insulators on monolayer channels", "design": {"channel": "WS2", "host": "Y", "guest": "Y", "share": 0.4, "nitrogen": 0.1}, "what": "one periodic stack of amorphous Y₁O₁.₂₉N₀.₁₄ and monolayer WS₂, with two interfaces", "formula": "W12Y45H8N7O61S24", "method": "A stack is periodic, with one perfect trigonal prismatic sheet of 12 formula units between the two faces of a film of the insulator. The film was melted and quenched alone by the learned potential PET-MAD, with every mass set to 25 u, and four hydrogens on each face, which extra anions balance (two H₂O in an oxide). Restraints kept it within 21 Å, the anions apart, and each hydrogen on an anion near its face. That potential, with D3's dispersion, laid the sheet on the film and set the stack's height. Then r²SCAN+rVV10 relaxed its atoms for up to about eight steps at Γ, and r²SCAN at one other k-point lined up the sheet and the film's middle by the potentials at their atoms. The insulator's edges are medians over 6 cells of the glass alone, which PET-MAD quenched and r²SCAN relaxed. They are from PBE0 with 1/ε∞ of exact exchange, in one snapshot of PET-MAD's zero-point and 300 K vibrations. The sheet is cut from the 2H crystal, as r²SCAN+rVV10 relaxes that. Its edges are the free sheet's in HSE06, each moved as spin–orbit coupling moves r²SCAN's. The code is our DFT code, but for the crystal, the spin–orbit shifts and the glass's ε∞, which are VASP's.", "check_against_measurements": {"summary": "This method failed its check, against 20 barriers for holes by photoemission on MoS₂ and WS₂ of one or more layers. A change of insulator was 1.31 eV off (root mean square), where 0.5 was allowed and predicting no change gives 1.28. The values were 1.0 eV off, and the worst, one each of TiO₂ and ZnO, 2.5 eV. Three changes of channel on silica were 0.95 eV off, against 0.57. Six conduction edges by internal photoemission were from 0.4 eV too low to 1.4 eV too high. These figures are from before hydrogen was tethered to the anions in the melt. The channel's gap, which the barrier for electrons subtracts, is unchecked, as are the density, the permittivity and the bonds.", "properties": {}}, "caveats": ["The barriers rest on the dipoles of the film's faces, which the potential and the assumed amount of hydrogen set, and the standard errors leave that out. The potential feels no long-range field, and nothing keeps a film unpolarised. So a stack's barriers are for the film's middle, between faces whose own can differ by 2 eV. An insulator that is grown on a sheet may meet it quite differently, and its screening of the sheet's gap isn't included.", "A stack has a gap if r²SCAN gives it over 0.3 eV at its one k-point. The others are averaged in, and the mean is unsound if they are the majority.", "By our own rule, a cell is partly crystallised if its cations' strongest Bragg peak is over half a perfect crystal's. Glassy ones have 0.15 to 0.4 of it, and some lie between.", "The hybrid's gaps of these glasses can miss those of real films by about 2 eV either way. Silica's is 9.9 eV against a measured 8.9 (Afanas'ev and Stesmans, 2000).", "The quick quench leaves defects in some films, such as molecules of water, or silicon with under four anions."], "against_photoemission": "This very pair wasn't compared. In the check's Y₂O₃ on monolayer WS₂, the barrier for holes is 1.40 eV below one group's measured value. Nitrogen moves the valence edge, and this design may miss by another amount.", "this_stack": {"electron_barrier_ev": null, "hole_barrier_ev": null, "r2scan_gap_at_one_k_point_ev": 0.027}, "mean_of_all_stacks": {"electron_barrier_ev": null, "hole_barrier_ev": null, "percent_with_a_gap": 37.5}, "partly_crystallised": false, "strongest_bragg_peak_of_the_cations": 0.268, "closest_pair_across_without_hydrogen": {"atoms": "S–O", "angstrom": 2.86}, "hydrogens_on_no_anion": 0, "oxygens_with_two_or_more_hydrogens": 0, "quench_ps": 13.8, "structure_from_learned_potential": {"lattice_angstrom": [[10.97, 0.0, 0.0], [-5.485, 9.5, 0.0], [0.0, 0.0, 24.43]], "sites_fractional": [["W", 0.1662, 0.6534, 0.0627], ["S", 0.8315, 0.3217, 0.9972], ["S", 0.832, 0.3161, 0.1248], ["W", 0.3326, 0.9859, 0.0634], ["S", 0.9986, 0.6531, 0.9992], ["S", 0.9994, 0.653, 0.127], ["W", 0.1654, 0.1527, 0.0619], ["S", 0.8308, 0.8148, 0.9982], ["S", 0.8339, 0.8238, 0.1272], ["W", 0.3302, 0.485, 0.0634], ["S", 0.001, 0.1529, 0.996], ["S", 0.9976, 0.1526, 0.1239], ["W", 0.4968, 0.8184, 0.0623], ["S", 0.1679, 0.489, 0.9974], ["S", 0.1622, 0.4839, 0.1266], ["W", 0.4979, 0.3185, 0.0645], ["S", 0.166, 0.985, 0.9992], ["S", 0.1659, 0.9879, 0.1271], ["W", 0.6676, 0.6533, 0.0649], ["S", 0.334, 0.3211, 0.9996], ["S", 0.3291, 0.3181, 0.127], ["W", 0.8338, 0.9851, 0.0598], ["S", 0.5011, 0.6507, 0.0017], ["S", 0.4976, 0.6528, 0.1275], ["W", 0.6659, 0.1537, 0.0607], ["S", 0.3322, 0.8203, 0.9986], ["S", 0.3327, 0.8199, 0.1272], ["W", 0.8325, 0.4858, 0.0633], ["S", 0.4974, 0.1534, 0.9994], ["S", 0.5013, 0.1522, 0.1272], ["W", 0.9984, 0.8195, 0.0632], ["S", 0.6632, 0.4847, 0.0015], ["S", 0.6661, 0.4852, 0.1286], ["W", 0.9991, 0.3198, 0.0604], ["S", 0.6631, 0.9841, 0.9967], ["S", 0.6683, 0.9868, 0.1215], ["O", 0.3843, 0.3278, 0.2526], ["Y", 0.8212, 0.2068, 0.638], ["Y", 0.1911, 0.1905, 0.6527], ["Y", 0.9021, 0.5336, 0.5967], ["O", 0.0549, 0.4804, 0.5539], ["O", 0.2543, 0.6896, 0.6597], ["O", 0.3747, 0.9597, 0.7657], ["Y", 0.2184, 0.5458, 0.857], ["N", 0.843, 0.9765, 0.3539], ["O", 0.5229, 0.5886, 0.7117], ["N", 0.2585, 0.1026, 0.3558], ["Y", 0.7296, 0.661, 0.4913], ["O", 0.7075, 0.8438, 0.6579], ["Y", 0.364, 0.2502, 0.5124], ["N", 0.8534, 0.8697, 0.5468], ["O", 0.9433, 0.0693, 0.8126], ["O", 0.0067, 0.1879, 0.2471], ["Y", 0.4496, 0.8423, 0.3009], ["Y", 0.0662, 0.0807, 0.4052], ["O", 0.5591, 0.4926, 0.5332], ["O", 0.0062, 0.909, 0.269], ["O", 0.3503, 0.1741, 0.8886], ["O", 0.346, 0.4001, 0.4423], ["Y", 0.9895, 0.2694, 0.7758], ["O", 0.5804, 0.0867, 0.8364], ["Y", 0.0282, 0.5222, 0.4703], ["O", 0.3075, 0.6188, 0.7717], ["O", 0.7186, 0.315, 0.5951], ["Y", 0.4448, 0.5428, 0.2512], ["O", 0.0104, 0.9794, 0.6963], ["O", 0.5096, 0.2569, 0.4473], ["O", 0.0567, 0.7762, 0.6], ["Y", 0.9878, 0.6762, 0.8355], ["O", 0.1815, 0.3404, 0.8307], ["O", 0.2609, 0.1579, 0.7817], ["O", 0.7891, 0.5811, 0.8867], ["O", 0.531, 0.9866, 0.6541], ["Y", 0.4729, 0.7509, 0.6952], ["O", 0.2027, 0.7348, 0.8635], ["Y", 0.6132, 0.0702, 0.7455], ["O", 0.144, 0.0836, 0.4968], ["Y", 0.1899, 0.1615, 0.2774], ["O", 0.8851, 0.4298, 0.2432], ["O", 0.2788, 0.579, 0.2837], ["Y", 0.7926, 0.4541, 0.3821], ["O", 0.8167, 0.3406, 0.4492], ["O", 0.6402, 0.0223, 0.2376], ["O", 0.5601, 0.7478, 0.4932], ["O", 0.0088, 0.4734, 0.8078], ["Y", 0.4548, 0.0897, 0.3859], ["N", 0.2848, 0.3539, 0.5779], ["O", 0.8253, 0.1257, 0.7206], ["O", 0.5946, 0.8644, 0.7703], ["Y", 0.8288, 0.976, 0.2652], ["Y", 0.1128, 0.5881, 0.7284], ["O", 0.7079, 0.5919, 0.4059], ["O", 0.4815, 0.7533, 0.3779], ["O", 0.3177, 0.8626, 0.3803], ["Y", 0.5164, 0.5094, 0.6227], ["O", 0.8544, 0.2939, 0.3326], ["O", 0.2626, 0.8321, 0.515], ["Y", 0.506, 0.193, 0.647], ["O", 0.0422, 0.7292, 0.7501], ["Y", 0.4766, 0.205, 0.8113], ["Y", 0.4123, 0.821, 0.4541], ["O", 0.1537, 0.3487, 0.7081], ["Y", 0.3745, 0.5371, 0.5138], ["O", 0.2629, 0.8594, 0.2708], ["Y", 0.9686, 0.116, 0.5317], ["O", 0.0776, 0.9015, 0.8611], ["Y", 0.2914, 0.8691, 0.6052], ["O", 0.5318, 0.4352, 0.8068], ["O", 0.7513, 0.0909, 0.5549], ["O", 0.6196, 0.767, 0.2723], ["O", 0.01, 0.2099, 0.6134], ["O", 0.2713, 0.0273, 0.6548], ["O", 0.02, 0.5967, 0.3788], ["O", 0.4383, 0.6576, 0.5998], ["Y", 0.6675, 0.7424, 0.3607], ["Y", 0.3458, 0.4112, 0.7563], ["Y", 0.1675, 0.4576, 0.6203], ["O", 0.7856, 0.7092, 0.7865], ["Y", 0.4344, 0.8596, 0.834], ["Y", 0.6449, 0.8663, 0.5731], ["Y", 0.6751, 0.5019, 0.7301], ["O", 0.9691, 0.4388, 0.6646], ["N", 0.419, 0.3269, 0.6788], ["Y", 0.631, 0.63, 0.8501], ["O", 0.2504, 0.5898, 0.4552], ["Y", 0.7837, 0.1261, 0.3962], ["O", 0.4418, 0.1295, 0.558], ["Y", 0.8159, 0.9162, 0.7493], ["Y", 0.1852, 0.9539, 0.7377], ["N", 0.6263, 0.2759, 0.7306], ["Y", 0.0716, 0.8553, 0.5077], ["Y", 0.2959, 0.5271, 0.3763], ["O", 0.5829, 0.0401, 0.4488], ["O", 0.1678, 0.3112, 0.3408], ["O", 0.9057, 0.6166, 0.507], ["O", 0.019, 0.8608, 0.4208], ["Y", 0.8926, 0.8209, 0.6328], ["Y", 0.0481, 0.3809, 0.2832], ["O", 0.5996, 0.3088, 0.335], ["O", 0.7559, 0.5879, 0.6452], ["N", 0.4567, 0.6768, 0.8757], ["Y", 0.6831, 0.2314, 0.2739], ["O", 0.5906, 0.0535, 0.3332], ["Y", 0.4321, 0.3401, 0.3729], ["Y", 0.1391, 0.1306, 0.856], ["O", 0.4815, 0.5329, 0.3357], ["O", 0.9622, 0.1787, 0.4497], ["Y", 0.119, 0.8246, 0.3499], ["Y", 0.6461, 0.207, 0.5121], ["H", 0.2358, 0.838, 0.233], ["H", 0.6333, 0.0056, 0.1986], ["H", 0.0176, 0.8663, 0.2363], ["H", 0.8986, 0.4814, 0.2098], ["H", 0.7756, 0.5282, 0.9195], ["H", 0.4625, 0.6893, 0.9172], ["H", 0.1551, 0.9024, 0.8807], ["H", 0.3907, 0.1846, 0.9243]]}, "structure_after_r2scan": {"lattice_angstrom": [[10.97, 0.0, 0.0], [-5.485, 9.5, 0.0], [0.0, 0.0, 24.43]], "sites_fractional": [["W", 0.2021, 0.6297, 0.0637], ["S", 0.8679, 0.2944, 0.9989], ["S", 0.8689, 0.2924, 0.1269], ["W", 0.3671, 0.9584, 0.0639], ["S", 0.0338, 0.6266, 0.9994], ["S", 0.0344, 0.6277, 0.1279], ["W", 0.2012, 0.128, 0.0621], ["S", 0.8679, 0.7935, 0.9989], ["S", 0.8698, 0.7969, 0.128], ["W", 0.3664, 0.4597, 0.0635], ["S", 0.0359, 0.1271, 0.9969], ["S", 0.0361, 0.1269, 0.1266], ["W", 0.533, 0.7938, 0.0633], ["S", 0.2017, 0.4629, 0.9989], ["S", 0.1995, 0.4599, 0.1275], ["W", 0.5337, 0.2947, 0.0635], ["S", 0.201, 0.9594, 0.999], ["S", 0.2007, 0.9621, 0.1274], ["W", 0.7052, 0.6268, 0.0644], ["S", 0.3688, 0.2968, 0.9991], ["S", 0.3662, 0.2926, 0.1267], ["W", 0.8708, 0.9616, 0.0621], ["S", 0.5378, 0.6267, 0.0005], ["S", 0.5347, 0.6268, 0.1278], ["W", 0.7012, 0.1278, 0.0628], ["S", 0.3675, 0.7943, 0.9994], ["S", 0.3683, 0.7937, 0.1285], ["W", 0.8673, 0.4604, 0.0639], ["S", 0.5327, 0.1267, 0.9994], ["S", 0.5346, 0.1284, 0.1273], ["W", 0.0336, 0.7943, 0.0634], ["S", 0.7007, 0.459, 0.0005], ["S", 0.7005, 0.4588, 0.1285], ["W", 0.0352, 0.2915, 0.0625], ["S", 0.7004, 0.9599, 0.9988], ["S", 0.7042, 0.9605, 0.1255], ["O", 0.339, 0.3274, 0.2413], ["Y", 0.8006, 0.1843, 0.6355], ["Y", 0.1884, 0.2077, 0.6656], ["Y", 0.8875, 0.5338, 0.5992], ["O", 0.0112, 0.423, 0.5526], ["O", 0.2674, 0.7115, 0.6547], ["O", 0.3718, 0.9908, 0.764], ["Y", 0.22, 0.571, 0.861], ["N", 0.8185, 0.9693, 0.3639], ["O", 0.5298, 0.6302, 0.7054], ["N", 0.2461, 0.1108, 0.3587], ["Y", 0.7253, 0.6373, 0.4877], ["O", 0.7197, 0.8998, 0.6433], ["Y", 0.347, 0.2442, 0.5178], ["N", 0.8443, 0.8487, 0.5403], ["O", 0.9366, 0.0947, 0.8158], ["O", 0.9706, 0.1716, 0.2464], ["Y", 0.4192, 0.8314, 0.3034], ["Y", 0.0561, 0.0916, 0.4084], ["O", 0.5507, 0.4812, 0.5333], ["O", 0.9872, 0.9069, 0.2758], ["O", 0.3343, 0.1718, 0.8864], ["O", 0.3164, 0.3838, 0.4451], ["Y", 0.9932, 0.299, 0.7771], ["O", 0.5671, 0.1092, 0.8374], ["Y", 0.0, 0.4869, 0.4703], ["O", 0.3084, 0.6447, 0.7784], ["O", 0.7084, 0.3138, 0.597], ["Y", 0.4212, 0.5424, 0.2559], ["O", 0.0005, 0.9905, 0.6996], ["O", 0.4867, 0.244, 0.4535], ["O", 0.0473, 0.7834, 0.6008], ["Y", 0.9838, 0.6864, 0.8315], ["O", 0.1841, 0.3672, 0.8326], ["O", 0.2482, 0.1865, 0.7731], ["O", 0.7943, 0.602, 0.8881], ["O", 0.5524, 0.0351, 0.661], ["Y", 0.5011, 0.8041, 0.6793], ["O", 0.2008, 0.7603, 0.8625], ["Y", 0.6219, 0.1085, 0.7503], ["O", 0.1259, 0.0898, 0.4986], ["Y", 0.1669, 0.1635, 0.2809], ["O", 0.8467, 0.4236, 0.2484], ["O", 0.2494, 0.5701, 0.2838], ["Y", 0.7899, 0.4515, 0.3711], ["O", 0.7816, 0.3341, 0.443], ["O", 0.6044, 0.0011, 0.2374], ["O", 0.5712, 0.7293, 0.4728], ["O", 0.0127, 0.4987, 0.8091], ["Y", 0.4364, 0.0895, 0.3876], ["N", 0.2779, 0.3658, 0.5804], ["O", 0.8287, 0.1534, 0.724], ["O", 0.5915, 0.8947, 0.7634], ["Y", 0.8008, 0.9633, 0.276], ["Y", 0.1255, 0.6106, 0.7255], ["O", 0.6805, 0.5658, 0.401], ["O", 0.4308, 0.7337, 0.3785], ["O", 0.295, 0.8666, 0.3827], ["Y", 0.5142, 0.5282, 0.6203], ["O", 0.8319, 0.2793, 0.3315], ["O", 0.2496, 0.8454, 0.5154], ["Y", 0.5038, 0.2111, 0.6486], ["O", 0.0312, 0.7324, 0.7454], ["Y", 0.4622, 0.2272, 0.8068], ["Y", 0.3777, 0.8134, 0.4538], ["O", 0.1595, 0.3863, 0.7102], ["Y", 0.3781, 0.5417, 0.5105], ["O", 0.2386, 0.8552, 0.2717], ["Y", 0.9984, 0.1818, 0.5327], ["O", 0.0904, 0.9265, 0.8369], ["Y", 0.2768, 0.8906, 0.6033], ["O", 0.5246, 0.4626, 0.8086], ["O", 0.7651, 0.1078, 0.5474], ["O", 0.5936, 0.7619, 0.2816], ["O", 0.0074, 0.2083, 0.6217], ["O", 0.2651, 0.0501, 0.6576], ["O", 0.016, 0.5871, 0.378], ["O", 0.4645, 0.6923, 0.5861], ["Y", 0.628, 0.7355, 0.3754], ["Y", 0.3543, 0.4621, 0.7574], ["Y", 0.1528, 0.4616, 0.6199], ["O", 0.7777, 0.7331, 0.7891], ["Y", 0.4293, 0.877, 0.8277], ["Y", 0.664, 0.878, 0.5494], ["Y", 0.672, 0.5344, 0.7295], ["O", 0.9714, 0.4597, 0.665], ["N", 0.4343, 0.3604, 0.6851], ["Y", 0.6318, 0.6494, 0.8553], ["O", 0.2315, 0.5821, 0.4618], ["Y", 0.7672, 0.1266, 0.4009], ["O", 0.4284, 0.1256, 0.5627], ["Y", 0.8155, 0.9437, 0.7522], ["Y", 0.1701, 0.9614, 0.7407], ["N", 0.6191, 0.3078, 0.7335], ["Y", 0.051, 0.8549, 0.5064], ["Y", 0.2541, 0.5076, 0.3787], ["O", 0.5659, 0.0256, 0.4551], ["O", 0.1267, 0.2986, 0.3393], ["O", 0.9041, 0.6044, 0.5081], ["O", 0.0008, 0.8611, 0.4207], ["Y", 0.8878, 0.8396, 0.6302], ["Y", 0.0214, 0.371, 0.2799], ["O", 0.5779, 0.2956, 0.3344], ["O", 0.7501, 0.6067, 0.6434], ["N", 0.463, 0.7071, 0.8786], ["Y", 0.6564, 0.2094, 0.2751], ["O", 0.5713, 0.0409, 0.3366], ["Y", 0.4404, 0.3536, 0.3829], ["Y", 0.1378, 0.1531, 0.8508], ["O", 0.445, 0.5209, 0.3403], ["O", 0.9731, 0.2281, 0.448], ["Y", 0.0989, 0.8269, 0.3509], ["Y", 0.63, 0.2058, 0.5134], ["H", 0.2091, 0.8375, 0.2341], ["H", 0.5999, 0.9775, 0.1993], ["H", 0.9971, 0.8674, 0.2419], ["H", 0.8535, 0.478, 0.2165], ["H", 0.7788, 0.5346, 0.9163], ["H", 0.4795, 0.7352, 0.9191], ["H", 0.1681, 0.9239, 0.8556], ["H", 0.3682, 0.1308, 0.9127]]}, "definitions": "The barrier for holes is the channel's valence edge less the insulator's, and that for electrons is the insulator's conduction edge less the channel's. By our own rule, the glass's valence edge passes over one filled level for every 20 anions, which in oxides usually puts it 0.2 to 0.7 eV under the highest, and with nitrogen can put it further. Its conduction edge passes over up to as many empty levels that are spread over fewer than ten atoms.", "notes_on_the_results": {"why_null": "Most of this design's stacks have no gap, so charge can cross their interfaces and pin the line-up. The mean barriers are left null, as are those of each stack with no gap."}, "run_times": ["r²SCAN and HSE06 on the channel in our DFT code, 2 runs (3 to 12 atoms): 22 to 28 s each on 16 vCPUs (AMD EPYC, Intel Xeon).", "melt, quench and vibrations of the glass with PET-MAD, 6 runs (102 atoms): 1,821 to 2,378 s each on 4 vCPUs (AMD EPYC).", "r²SCAN relaxation of the glass in our DFT code, 6 runs (102 atoms): 200 to 579 s each on 16 vCPUs (AMD EPYC, Intel Xeon).", "levels of the glass in our DFT code, once with HSE06 and twice with dielectric-dependent PBE0, 6 runs (102 atoms): 327 to 630 s each on 16 vCPUs (AMD EPYC, Intel Xeon).", "melt and quench of the film with PET-MAD, 16 runs (121 atoms): 1,274 to 2,051 s each on 4 vCPUs (AMD EPYC, Intel Xeon).", "relaxation of the sheet on the film with PET-MAD and D3, 16 runs (157 atoms): 256 to 675 s each on 4 vCPUs (AMD EPYC, Intel Xeon).", "r²SCAN+rVV10 relaxation of the stack in our DFT code, 16 runs (157 atoms): 77 to 221 s each on 16 vCPUs (AMD EPYC, Intel Xeon)."]}